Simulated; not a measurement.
{"formula": "La4FeAl", "space_group": "P-1", "property": "altermagnetism and spin splitting", "method": {"name": "r²SCAN", "program": "dft", "known_error": "Its classing of a given order agreed with a second analysis for all 137 antiferromagnets in our tests, so it is as sure as the calculated order and structure."}, "notes": ["These values belong to the calculated collinear order, which may well not be the real one, and another order would have others.", "The remaining notes are on the crystal's structure and ground state.", "r²SCAN puts the magnetic metals Cr, Fe and Co too low in energy beside many of their compounds, so one that has been made can seem unstable, most of all where that element is among its competing phases.", "r²SCAN can give a metal moments that are too large, or that the real one lacks, and can choose the wrong order."], "caution": "The crystal's structure or ground state is in some doubt; see the notes after the results.", "structure": {"cell": {"a": 6.211, "b": 7.988, "c": 8.388, "alpha": 111.8, "beta": 101.09, "gamma": 102.09}, "sites": [["La", "2i", 0.0253, 0.4255, 0.2383], ["La", "2i", 0.1484, 0.8979, 0.2474], ["La", "2i", 0.3752, 0.3047, 0.623], ["La", "2i", 0.4037, 0.1811, 0.0493], ["Fe", "2i", 0.3061, 0.5006, 0.9993], ["Al", "2i", 0.2527, 0.8598, 0.6128]], "relaxed_in": "r²SCAN", "starting_structure": "a calculated one from the Alexandria database"}, "values": {"is_altermagnet": false, "largest_spin_moment_within_a_sphere_μB": 2.49}, "ground_state": {"method": "r²SCAN", "program": "dft", "energy_above_hull_meV_per_atom": 120, "magnetic_order": "antiferromagnetic"}, "notes_on_the_results": {"notes": ["In the calculated order, spins are parallel out to 8.11 Å, and opposed in all of the Fe–Fe pairs at 8.29 Å and in all at 8.39 Å. The real crystal's pattern can be another.", "It isn't an altermagnet, since a translation takes one spin's atoms to the other's, which makes the two spins' bands the same at every k-point. None of the orders that were searched is one.", "The remaining notes are on the crystal's structure and ground state.", "The crystal's relaxation began in space group C2/c with 12 atoms in the primitive cell, and didn't keep that symmetry.", "Against the structure on which the magnetic orders were first compared, the lowest one's relaxation strains the crystal by up to 4.9% and shifts atoms by up to 0.43 Å."]}}